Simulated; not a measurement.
{"formula": "SnGe2S6", "space_group": "C2/c", "property": "Bader charges", "method": {"name": "r²SCAN+rVV10, with Bader's analysis of the density", "program": "our DFT code", "known_error": "In our tests on over 100 crystals, our DFT code's and VASP's mean charges of an element differed by 0.01 e in the median, and by about 0.3 e at most, in perchlorates, where our DFT code's match a calculation with all the electrons."}, "notes": ["A Bader charge is not an oxidation state: in a salt it's usually smaller, and in an alloy it also counts how the atoms share the space.", "Our own script averages the atoms' charges, and gives any maximum of the density on a bond between two like atoms of a non-metal or metalloid to those atoms.", "The values leave out spin–orbit coupling.", "The remaining notes are on the crystal's structure and ground state.", "The gap in r²SCAN+rVV10 is typically 20 to 30% too narrow, by our tests."], "values": {"mean_charges_e": {"Sn": 1.59, "Ge": 1.43, "S": -0.74}, "mean_basin_volumes_Å3": {"Sn": 18.1, "Ge": 12.8, "S": 29.2}}, "structure": {"cell": {"a": 12.856, "b": 12.765, "c": 5.925, "beta": 115.66}, "sites": [["Sn", "4e", 0, 0.1976, 0.25], ["Ge", "8f", 0.2077, 0.4192, 0.3246], ["S", "8f", 0.1086, 0.0833, 0.6035], ["S", "8f", 0.1258, 0.2783, 0.0956], ["S", "8f", 0.1459, 0.4288, 0.6191]], "relaxed_in": "r²SCAN+rVV10", "starting_structure": "a calculated one from the Alexandria database"}, "ground_state": {"method": "r²SCAN+rVV10", "program": "our DFT code", "energy_above_hull_meV_per_atom": 66, "magnetic_order": "none"}, "run_times": {"this_property": ["Our DFT code, r²SCAN+rVV10 single point with Bader charges (18 atoms, 90 k-points): 18 s on 16 vCPUs (AMD EPYC)."]}}